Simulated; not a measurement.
{"formula": "Eu2MgSi2O7", "space_group": "P-42_1m", "property": "relaxed structure and formation energy", "method": {"name": "r²SCAN", "program": "dft", "known_error": "On oxides and halides in our tests, it missed measured formation enthalpies by 0.07 eV per atom and volumes by 1% on average. Its competing phases and elements may have used any of our builds. Put on one zero, their energies agreed within 0.13 meV per atom in nine of ten, but about one magnetic run in fifty ended in another state."}, "notes": ["A learned potential took the relaxation's first steps, and DFT finished it. No distortion of lower symmetry was looked for, except any that an order of spins or orbitals brings, so the crystal may be unstable against one.", "The hull is built from a list of measured and predicted phases of these elements, in the same method. Most of those were relaxed by a learned potential and then loosely by DFT, which in a few left the potential's cell as it was.", "A label such as O1 counts that element's sites, in the structure's order.", "Our list of phases has no other structure of this formula, so none was compared.", "r²SCAN can make the volume of a compound of divalent Eu 5% too small.", "r²SCAN can choose the wrong magnetic order, or give one to a crystal that really has none."], "caution": "Some of these results are doubtful; see the notes after them.", "values": {"formation_energy_eV_per_atom": -3.193, "energy_above_hull_meV_per_atom": 0, "cohesive_energy_eV_per_atom": 6.13, "band_gap_eV": 0.16, "gap_is_direct": true, "least_direct_gap_eV": 0.16, "density_g_per_cm3": 5.0, "volume_Å3_per_atom": 13.73, "magnetic_order": "ferromagnetic", "kind_of_order_is_decided_in_this_method": false, "net_moment_μB_per_formula_unit": 14.0, "dimensions_of_bonding": 3, "is_polar": false, "nearest_neighbours_Å": {"Si–O": 1.61, "Mg–O": 1.94, "Eu–O": 2.55}, "neighbours": {"Eu": "8 O at 2.55 to 2.78 Å", "Mg": "4 O at 1.94 Å [MgO₄ tetrahedron, angles 106 to 116°]", "Si": "4 O (1 at 1.61, 2 at 1.63 and 1 at 1.66 Å) [SiO₄ tetrahedron, angles 103 to 117°]", "O1": "2 Si at 1.66 Å (142° apart) and 2 Eu at 2.58 Å", "O2": "1 Si at 1.61 Å and 3 Eu (1 at 2.56 and 2 at 2.73 Å)", "O3": "1 Si at 1.63 Å, 1 Mg at 1.94 Å and 2 Eu at 2.55 and 2.78 Å"}, "shortest_distances_of_other_pairs_Å": {"Mg–Si": 3.11, "Si–Si": 3.15, "Eu–Si": 3.16, "Eu–Eu": 3.72, "Eu–Mg": 3.92}, "lowest_mixture_of_other_formulas": [{"formula": "EuSiO3", "space_group": "C2/c", "share_of_atoms": 0.417, "formation_energy_eV_per_atom": -3.201, "structure_is_by_analogy": true}, {"formula": "Eu3MgSi2O8", "space_group": "C2/c", "share_of_atoms": 0.389, "formation_energy_eV_per_atom": -3.198, "structure_is_by_analogy": true}, {"formula": "Mg2SiO4", "space_group": "Pnma", "share_of_atoms": 0.194, "formation_energy_eV_per_atom": -3.079, "structure_is_from": "the Materials Project"}], "energy_above_that_mixture_meV_per_atom": -17}, "measured": ["Measured at 293 K: a = 8.014 Å and c = 5.171 Å (Endo et al., Inorganic Chemistry, 2010; COD 4317121). The relaxed volume is 0.8% smaller. In the measured cell, the relaxed fractional coordinates put every atom within 0.07 Å of its measured place.", "Measured: saturation moment per atom 1.1 μB (powder, M(H) up to 9 T at 1.8 K).", "Measured: volume 13.84 Å³/atom (293 K, diffraction)."], "structure": {"cell": {"a": 7.999, "c": 5.15}, "sites": [["Eu", "4e", 0.1644, 0.6644, 0.4912], ["Mg", "2a", 0, 0, 0], ["Si", "4e", 0.3608, 0.8608, 0.0557], ["O", "2c", 0, 0.5, 0.8395], ["O", "4e", 0.359, 0.859, 0.744], ["O", "8f", 0.0795, 0.1896, 0.801]], "relaxed_in": "r²SCAN", "before_relaxation": {"source": "a measured one from the Crystallography Open Database", "space_group": "P-42_1m", "cell": {"a": 8.014, "c": 5.171}, "sites": [["Eu", "4e", 0.1647, 0.6647, 0.4941], ["Mg", "2a", 0, 0, 0], ["Si", "4e", 0.3633, 0.8633, 0.0561], ["O", "2c", 0, 0.5, 0.853], ["O", "4e", 0.3592, 0.8592, 0.739], ["O", "8f", 0.0818, 0.1923, 0.808]]}}, "notes_on_the_results": {"notes": ["Through its 8 O, Eu shares a face with 1 Eu, edges with 4 Eu and 3 Si, and corners with 4 Mg and 3 Si. Through its 4 O, Mg shares corners with 8 Eu and 4 Si. Through its 4 O, Si shares edges with 3 Eu, and corners with 3 Eu, 2 Mg and 1 Si (Si–O–Si 142°).", "The formation energy is relative to distorted bcc Eu (antiferromagnetic in r²SCAN), hcp Mg, diamond Si and O₂ molecules.", "The relaxed crystal is itself among the listed phases, one from the Materials Project, and the Materials Project or the COD lists a sample in its space group.", "The magnetic order is undecided, since the lowest states are too close to rank with confidence.", "The gap depends on the order: in r²SCAN and on the same k-points, another state, with opposed spins and no net moment, has a gap that is 0.12 eV wider.", "The band gap is direct, at Γ. Both edges of the gap belong to the majority spin. The valence bands are as high at Z, to within 0.01 eV. r²SCAN puts europium's filled 4f states too high, so the real gap may be much wider than r²SCAN's."]}, "run_times": {"relaxation_and_ground_state": ["r²SCAN single point, 5 runs (24 atoms, spin-polarised): from 29 s (54 k-points, light settings) to 43 s (72 k-points, light settings) on 4 vCPUs (AMD EPYC), summing to 2.8 min.", "r²SCAN single point, 13 runs (spin-polarised): from 14 s (24 atoms, 48 k-points, light settings) to 39 s (24 atoms, 128 k-points) on 16 vCPUs (AMD EPYC), summing to 5.2 min.", "r²SCAN relaxation (24 atoms, 54 k-points, spin-polarised, 6 steps): 28 s on 16 vCPUs (AMD EPYC).", "r²SCAN single point with band energies, 2 runs (24 atoms, 128 k-points, spin-polarised): 31 s (bands at 13 k-points) and 50 s (bands at 67 k-points) on 16 vCPUs (AMD EPYC).", "Together these used 2.1 vCPU-hours."]}}